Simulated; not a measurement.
{"formula": "C6H4BrCu2N5", "space_group": "Cc", "property": "Bader charges", "method": {"name": "r²SCAN+rVV10, with Bader's analysis of the density", "program": "our DFT code", "known_error": "In our tests on over 100 crystals, our DFT code's and VASP's mean charges of an element differed by 0.01 e in the median, and by about 0.3 e at most, in perchlorates, where our DFT code's match a calculation with all the electrons."}, "notes": ["Sites are numbered by element in the order of the structure's list, and are given only where an element's atoms differ by 0.05 e or more.", "A Bader charge is not an oxidation state: in a salt it's usually smaller, and in an alloy it also counts how the atoms share the space.", "Our own script averages the atoms' charges, and gives any maximum of the density on a bond between two like atoms of a non-metal or metalloid to those atoms.", "The remaining notes are on the crystal's structure and ground state.", "r²SCAN binds monovalent Cu in halides too weakly against divalent Cu and the metal, by 0.3 to 0.5 eV for each Cu atom in our tests against measurement. So it makes the real CuCl, CuBr and CuI unstable, and halides with less Cu too stable.", "r²SCAN+rVV10 puts Cu's and Ag's filled d levels too high, so such a compound's gap is typically 0.6 to 1.1 eV too narrow, and can close."], "structure": {"cell": {"a": 19.565, "b": 3.679, "c": 11.498, "beta": 103.43}, "sites": [["Cu", "4a", 0, 0.03, 0], ["Cu", "4a", 0.0977, 0.1493, 0.8151], ["C", "4a", 0.2143, 0.0437, 0.7173], ["C", "4a", 0.2446, 0.3288, 0.9006], ["C", "4a", 0.2809, 0.0932, 0.6996], ["C", "4a", 0.3131, 0.3812, 0.8909], ["C", "4a", 0.3318, 0.2717, 0.7863], ["C", "4a", 0.3985, 0.3556, 0.7577], ["N", "4a", 0.1949, 0.1678, 0.8152], ["N", "4a", 0.4055, 0.325, 0.645], ["N", "4a", 0.4576, 0.4885, 0.8289], ["N", "4a", 0.4693, 0.4424, 0.646], ["N", "4a", 0.5017, 0.4612, 0.2565], ["H", "4a", 0.1743, 0.0954, 0.1516], ["H", "4a", 0.227, 0.4283, 0.9776], ["H", "4a", 0.2936, -0.0025, 0.6181], ["H", "4a", 0.3497, 0.5197, 0.9624], ["Br", "4a", 0.0906, 0.4694, 0.5059]], "relaxed_in": "r²SCAN+rVV10", "starting_structure": "a measured one from the Crystallography Open Database"}, "values": {"mean_charges_e": {"Cu": 0.67, "C": 0.33, "N": -0.63, "H": 0.11, "Br": -0.62}, "charges_of_unlike_sites_e": {"C1": 0.5, "C2": 0.5, "C3": -0.02, "C4": -0.01, "C5": 0.01, "C6": 1.02, "N1": -1.32, "N2": -0.67, "N3": -0.75, "N4": -0.2, "N5": -0.22}, "mean_basin_volumes_Å3": {"Cu": 15.7, "C": 9.5, "N": 12.0, "H": 5.6, "Br": 30.3}}, "ground_state": {"method": "r²SCAN+rVV10", "program": "our DFT code", "energy_above_hull_meV_per_atom": 268, "magnetic_order": "none"}, "run_times": {"this_property": ["Our DFT code, r²SCAN+rVV10 single point with Bader charges (36 atoms, 120 k-points): 39 s on 16 vCPUs (AMD EPYC)."]}}